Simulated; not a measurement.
{"material": "amorphous Ge₃₅Sb₃₅Se₃₀", "nominal_atomic_percent": {"Ge": 35.0, "Sb": 35.0, "Se": 30.0}, "how_its_cells_were_made": "A learned potential (a NEP) cooled 6 melts of about 100 atoms (starting temperature 1200 K) at 0.7 K/ps, under 0.3 GPa, and another, PET-MAD, annealed them. VASP, in r²SCAN+rVV10 without spin, then relaxed each glass's atoms and volume at 0 K. The melts were cooled under a load, which was chosen to bring six trial glasses near their measured densities. So fast a quench leaves more disorder than a real glass has, and the composition may really crystallise or unmix.", "cells": 6, "density": {"method": "The volume that VASP's r²SCAN+rVV10 gave after the learned potential's quench.", "known_error": "It was about 4% under the measured density in 32 chalcogenide glasses and films.", "g_per_cm3": 5.39}, "thermal_conductivity": {"method": "Calculated by the harmonic theory of Allen and Feldman, in r²SCAN+rVV10 without spin, by our plane-wave PAW DFT code. That relaxed each cell's atoms again at its volume, to 0.003 eV/Å, and found its force constants by perturbation theory, at 300 eV and Γ. They were interpolated to 4×4×4 wavevectors, with the long-ranged forces of the Born charges. Those forces are left out in cells 1, 2, 3, 4 and 5, where the filled and empty levels at that k-point, which may be a defect's, lie within 0.5 eV, and the levels there are smeared by 0.05 eV. A mode's diffusivity sums its couplings to the others by the heat flux, and we gave that sum's delta function a Gaussian's standard deviation of 0.37 to 0.41 meV, which is four spacings of the lower half of the modes. The modes have Bose–Einstein statistics, and the structure is frozen at every temperature. Anharmonicity, the long free paths of sound waves, any electrons' heat and a film's interfaces are left out.", "known_error": "It usually reads low, and it failed its check on changes. For about 35 chalcogenide glasses and films at room temperature, it gave a median of about 0.75 of the measured value, and 0.6 to 1.15 for eight in ten. Most bulk selenides read about 0.7, as did Ge₂Sb₂Te₅, the best-measured film, while one laboratory's films and two Te-rich glasses mostly read high. It followed the changes among bulk Ge–Ga–Se glasses, but among like tellurides it did worse than assuming none. Other temperatures are unchecked, and many such glasses soften or crystallise below 600 K.", "numerical_tests": "In tests on about ten chalcogenide cells, another k-point moved the value at 300 K by up to 4%, and the recommended 500 eV by about 1% at most. Leaving out the Born charges' forces lowered it by 2 to 6%. VASP's force constants, with our own sum, gave 7% more in one cell. Twice the atoms moved GeSe₂'s by −1 ± 3%.", "at_300_k_w_per_m_k": 0.179, "its_standard_error_over_the_cells": 0.005, "by_cell_at_300_k_w_per_m_k": {"1": 0.169, "2": 0.193, "3": 0.167, "4": 0.17, "5": 0.19, "6": 0.186}, "thermal_diffusivity_at_300_k_mm2_per_s": 0.127, "by_temperature_w_per_m_k": {"100 K": 0.164, "150 K": 0.173, "200 K": 0.176, "250 K": 0.178, "300 K": 0.179, "400 K": 0.18, "500 K": 0.181, "600 K": 0.181}}, "minimum_thermal_conductivity": {"method": "Cahill and Pohl's formula, for comparison, with the speeds of sound from Voigt's averages of VASP's r²SCAN+rVV10 elastic constants. For those a learned potential proposed how the ions follow a strain.", "known_error": "It reads high. For about 35 chalcogenides, the value at 300 K was a median 1.3 times the measured one, and 1.1 to 2.1 for eight in ten. Such cells' Young's moduli average about 14% under the measured ones, so the speeds are probably a little low.", "longitudinal_and_transverse_speeds_km_per_s": [2.91, 1.62], "at_300_k_w_per_m_k": 0.36, "at_high_temperature_w_per_m_k": 0.37}, "thermodynamics": {"method": "Our harmonic sums over the same r²SCAN+rVV10 modes of our DFT code, at constant volume.", "known_error": "They weren't checked against measurements. They leave out anharmonicity, expansion, the glass transition and the configurational entropy.", "heat_capacity_j_per_g_k": {"100 K": 0.199, "150 K": 0.232, "200 K": 0.248, "250 K": 0.256, "300 K": 0.261, "400 K": 0.265, "500 K": 0.268, "600 K": 0.269}, "vibrational_entropy_at_300_k_j_per_k_and_mole_of_atoms": 41.9, "zero_point_energy_mev_per_atom": 24.4}, "vibrations": {"method": "Our sums over the same harmonic r²SCAN+rVV10 modes and Allen–Feldman diffusivities of our DFT code, with the cells pooled. A participation ratio is 1 where all atoms share a mode's energy equally.", "known_error": "They weren't checked against measurements. In four cells of various glasses, VASP's wavenumbers agreed within about 5 cm⁻¹ (root mean square). So small a cell describes the lowest band poorly, and overstates a localised mode's participation ratio.", "columns": ["per cent of the modes", "their mean diffusivity in mm²/s", "per cent of the conductivity at 300 K", "their mean participation ratio at Γ", "per cent of the infrared intensity at Γ, by the Born charges of cell 6"], "by_wavenumber_per_cm": {"0 to 20": [1.3, 0.737, 7.6, 0.26, 0.0], "20 to 40": [7.3, 0.341, 20.4, 0.43, 3.5], "40 to 60": [11.9, 0.243, 23.5, 0.49, 6.1], "60 to 80": [13.0, 0.193, 20.3, 0.49, 7.2], "80 to 100": [10.5, 0.147, 12.4, 0.43, 6.9], "100 to 120": [6.4, 0.09, 4.6, 0.33, 5.6], "120 to 140": [6.1, 0.062, 3.0, 0.25, 9.6], "140 to 160": [7.7, 0.044, 2.7, 0.2, 9.2], "160 to 180": [6.3, 0.032, 1.6, 0.18, 12.4], "180 to 200": [6.6, 0.023, 1.2, 0.13, 9.3], "200 to 220": [7.1, 0.021, 1.1, 0.12, 10.8], "220 to 240": [5.5, 0.016, 0.6, 0.1, 5.4], "240 to 260": [5.1, 0.015, 0.6, 0.09, 8.1], "260 to 280": [3.4, 0.009, 0.2, 0.07, 3.4], "280 to 300": [1.6, 0.005, 0.1, 0.05, 1.9], "300 to 320": [0.2, 0.004, 0.0, 0.05, 0.6]}}, "run_times": ["r²SCAN+rVV10 relaxation, perturbation theory and Allen–Feldman sums in our DFT code, 5 runs (97 to 103 atoms): 854 to 1,430 s each on 16 vCPUs (AMD EPYC).", "r²SCAN+rVV10 relaxation, perturbation theory with a field and Allen–Feldman sums in our DFT code (103 atoms): 1,058 s on 16 vCPUs (AMD EPYC)."]}